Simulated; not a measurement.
{"formula": "Ba2Y2CuPtO8", "space_group": "Pnma", "property": "magnetic ordering temperature, exchange couplings and magnons", "method": {"name": "r²SCAN+U (U = 3 eV on Cu) fit to collinear orders' energies, with a classical Monte Carlo", "program": "The DFT code and UppASD 6.0.2", "known_error": "Our tests had too few crystals with such spins to give its error."}, "notes": ["These values belong to the calculated collinear order, which may well not be the real one, and another order would have others.", "The couplings are from the energies of collinear orders, with the relaxed crystal held. 13 runs were made, in cells of up to 112 atoms. The k-meshes have 8 to 16 points.", "Without a U, this fit gave KCuF₃ five times its measured temperature, so with spins on Cu its temperatures may be far too high.", "The model leaves out anisotropy, which can hold a collinear order against a small gain.", "The Curie–Weiss temperature is much rougher than an ordering temperature, and can have the wrong sign where couplings compete.", "A coupling's neighbours are the number of such pairs that an atom of its first site has, on average.", "With the same couplings, quantum spins S would have mean-field and Curie–Weiss temperatures (S + 1)/S times as large as these classical ones.", "With a U the couplings and magnons may still be too strong. Classical spins order too low, which can hide that in the temperature.", "The values leave out spin–orbit coupling.", "The remaining notes are on the crystal's structure and ground state.", "In our tests on ten oxides and oxychlorides of divalent Cu, the gap in r²SCAN with a U missed measured ones by 0.4 eV on average, and was from 1.0 too narrow to 0.4 too wide.", "With spin–orbit coupling a gap in r²SCAN+U is usually too narrow, so it needn't be nearer the real one than the gap without.", "r²SCAN+U can choose the wrong magnetic order, or give one to a crystal that really has none.", "Where Cu is beyond divalent, the gap and the moments can be false: r²SCAN with a U gave both to LaCuO₃, whose films are paramagnetic metals (Wang et al., arXiv:2504.07369, 2025)."], "caution": "Some of these results are doubtful; see the notes after them.", "values": {"neel_temperature_K": null, "mean_field_temperature_K": null, "curie_weiss_temperature_K": 1.6, "model_keeps_the_order": false, "magnon_bandwidth_meV": null, "mean_spins_with_what_they_induce_μB": {"Cu": 1.0}, "chief_couplings": [{"pair": "Cu–Cu", "distance_Å": 5.68, "neighbours": 2, "spins": "parallel", "J_meV": 0.36}, {"pair": "Cu–Cu", "distance_Å": 5.68, "neighbours": 2, "spins": "opposed", "J_meV": 0.1}, {"pair": "Cu–Cu", "distance_Å": 6.3, "neighbours": 2, "spins": "opposed", "J_meV": -0.33}, {"pair": "Cu–Cu", "distance_Å": 6.62, "neighbours": 2, "spins": "parallel", "J_meV": 0.04}, {"pair": "Cu–Cu", "distance_Å": 8.12, "neighbours": 4, "spins": "opposed", "J_meV": 0.01}, {"pair": "Cu–Cu", "distance_Å": 8.72, "neighbours": 4, "spins": "parallel", "J_meV": 0.0}]}, "structure": {"cell": {"a": 13.22, "b": 5.682, "c": 10.336}, "sites": [["Ba", "4c", 0.0768, 0.25, 0.0903], ["Ba", "4c", 0.2928, 0.25, 0.8125], ["Y", "4c", 0.083, 0.25, 0.4845], ["Y", "4c", 0.3578, 0.25, 0.1872], ["Cu", "4c", 0.0392, 0.25, 0.7676], ["Pt", "4c", 0.3062, 0.25, 0.4664], ["O", "4c", 0.2045, 0.25, 0.3141], ["O", "4c", 0.4109, 0.25, 0.608], ["O", "8d", 0.0077, 0.0079, 0.637], ["O", "8d", 0.1136, 0.5069, 0.8623], ["O", "8d", 0.2179, 0.0101, 0.5558]], "relaxed_in": "r²SCAN+U (U = 3 eV on Cu)", "starting_structure": "a measured one from the Crystallography Open Database"}, "ground_state": {"method": "r²SCAN+U", "program": "dft", "energy_above_hull_meV_per_atom": 0, "magnetic_order": "antiferromagnetic", "kind_of_order_is_decided_in_this_method": false}, "notes_on_the_results": {"notes": ["They are fitted to E = −Σ J e·e over pairs of unit vectors, so a positive J favours parallel spins. There are 6 couplings, out to 8.7 Å, which take in those of longer bonds. The fit misses the energies by 0.00 meV per spin, where those energies span 1.2 meV per spin. One of the orders lies 0.17 meV per spin below the calculated order.", "All of one atom's couplings add up to: Cu +1.23 meV. In such a sum each counts as positive where it favours this order. In the model, parallel spins lie 0.41 meV per spin above this order, with the structure held.", "Cooled in UppASD, the model ends in a spiral or canted state, 0.17 meV per spin below this order. That gain is 22.1% of the cooled state's energy. In that state the Cu–Cu pairs at 5.68 Å that are opposed in this order have a mean cosine of +0.99, and the Cu–Cu pairs at 6.62 Å that are parallel in this order have a mean cosine of +0.12.", "In a classical Monte Carlo (UppASD) the cooled state orders at 2.5 K, against 6.1 K in mean field. Since that state isn't the collinear order that was calculated, neither of its temperatures is given as a value. In one direction its order has next to no stiffness, since its layers or chains are hardly coupled or since couplings cancel, and a lone layer or chain of such spins never quite orders. So the Monte Carlo's figure is only an estimate: the temperature at which the order spreads across the finite sample that was simulated, or across one of its layers. Whether and where the real crystal orders would depend on its anisotropy and on quantum fluctuations, which are left out.", "The remaining notes are on the crystal's structure and ground state.", "The magnetic order is undecided, since the lowest states are too close to rank with confidence.", "The gap depends on the order: in r²SCAN+U and on the same k-points, another state, with a net moment of 0.5 μB per formula unit, has a gap that is 0.07 eV narrower.", "The ground state's band edges weren't searched for again with spin–orbit coupling, so its gap with that may be too wide."]}, "run_times": {"this_property": ["r²SCAN+U single point, 13 runs (spin-polarised): from 36 s (56 atoms, 16 k-points) to 2.1 min (112 atoms, 8 k-points) on 16 vCPUs (AMD EPYC), summing to 18 min.", "UppASD, classical Heisenberg Monte Carlo temperature scan with the model's ground state (4 spins and 32 couplings per cell, supercells of some thousands of spins): 91 s on 16 vCPUs (AMD EPYC).", "Together these used 5.1 vCPU-hours."]}}